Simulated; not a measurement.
{"formula": "TiS3", "space_group": "P2_1/m", "property": "the optical frequencies, with the atoms that move in each", "method": {"name": "lattice dynamics at Γ, starting from the crystal as relaxed in r²SCAN-L", "program": "VASP 6.6.1", "run_in": "r²SCAN-L", "as_run": ["VASP calculated the vibrations at Γ from displacements in r²SCAN-L, for the relaxed crystal."], "in_general": "The harmonic frequencies at the zone centre of the primitive cell are calculated in the ground state's own method and magnetic order, for a metal or an insulator. They leave out the longitudinal shift, anharmonicity and the rest of the zone, so they can't show that a crystal is stable. Against 15 or more crystals' measurements, r²SCAN's and HSE06's highest frequency was typically 2 or 3% off, more if soft. Our DFT code gives the force constants, or VASP the forces on displaced atoms, from which our own scripts take them. The scripts impose the crystal's symmetry and the acoustic sum rule, and find the modes."}, "notes": ["VASP calculated the vibrations at Γ from displacements in r²SCAN-L, for the relaxed crystal."], "structure": {"cell": {"a": 5.039, "b": 3.413, "c": 9.012, "beta": 97.53}, "sites": [["Ti", "2e", 0.2152, 0.25, 0.3511], ["S", "2e", 0.0271, 0.25, 0.8165], ["S", "2e", 0.623, 0.25, 0.8176], ["S", "2e", 0.7383, 0.25, 0.4511]], "relaxed_in": "r²SCAN-L", "starting_structure": "a measured one from the Crystallography Open Database"}, "values": {"lowest_optical_vibration_at_Γ_in_cm⁻¹": 79, "highest_vibration_at_Γ_without_the_longitudinal_shift_in_cm⁻¹": 556}, "notes_on_the_results": {"notes": ["Optical vibrations at Γ in cm⁻¹, each with the element that has the largest share of its kinetic energy: 79 (100% S), 83 (85% S), 87 (100% S), 103 (93% S), 113 (70% S), 118 (66% S), 166 (72% S), 196 (98% S), 210 (99% S), 221 (98% S), 259 (68% Ti), 265 (66% Ti), 287 (99% S), 293 (85% S), 295 (55% S), 297 (76% S), 317 (57% Ti), 361 (51% S), 391 (50% S), 552 (98% S), 556 (98% S). In a polar crystal these are the transverse frequencies.", "Each element's frequency in cm⁻¹, if one of its atoms moved in every primitive cell, all in step, with the other atoms held, as a root mean square over sites and directions: Ti 258 and S 268. That leaves out the forces between an atom and its own copies, the nearest 3.4 Å away, so an atom that moved alone could be far faster. The root mean square of all the frequencies at Γ, with the three acoustic ones as zero, is 266 cm⁻¹."]}, "run_times": {"this_calculation": ["VASP, r²SCAN-L forces in one displaced cell for Γ phonons, 16 runs (8 atoms, 252 k-points): 1.9 to 3.7 min each on 16 vCPUs, summing to 43 min."]}}